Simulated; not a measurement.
{"formula": "Zr3TiZn4", "space_group": "P4/mmm", "property": "magnetic ordering temperature, exchange couplings and magnons", "method": {"name": "r²SCAN linear response, with a classical Monte Carlo", "program": "The DFT code and UppASD 6.0.2"}, "notes": ["The spins are turned slightly, with all the electrons free to relax, and the energy is mapped on E = −Σ J e·e over pairs of unit vectors, so a positive J favours parallel spins.", "The Curie–Weiss temperature is much rougher than an ordering temperature, and can have the wrong sign where couplings compete.", "A coupling's neighbours are the number of such pairs that an atom of its first site has, on average."], "caution": "Some of these results are doubtful; see the notes after them.", "structure": {"cell": {"a": 3.271, "c": 13.136}, "sites": [["Zr", "1a", 0, 0, 0], ["Zr", "2g", 0, 0, 0.258], ["Ti", "1b", 0, 0, 0.5], ["Zn", "2h", 0.5, 0.5, 0.129], ["Zn", "2h", 0.5, 0.5, 0.3909]], "relaxed_in": "r²SCAN", "starting_structure": "a calculated one from the Alexandria database"}, "values": {"neel_temperature_K": 31, "mean_field_temperature_K": 62, "curie_weiss_temperature_K": -102, "model_keeps_the_order": null, "magnon_bandwidth_meV": null, "mean_spins_by_hirshfeld_partitioning_μB": {"Ti": 0.44}, "chief_couplings": [{"pair": "Ti–Ti", "distance_Å": 3.27, "neighbours": 2, "spins": "opposed", "J_meV": -3.04}, {"pair": "Ti–Ti", "distance_Å": 3.27, "neighbours": 2, "spins": "parallel", "J_meV": -0.18}, {"pair": "Ti–Ti", "distance_Å": 4.63, "neighbours": 4, "spins": "opposed", "J_meV": -3.92}, {"pair": "Ti–Ti", "distance_Å": 6.54, "neighbours": 2, "spins": "parallel", "J_meV": 0.25}, {"pair": "Ti–Ti", "distance_Å": 6.54, "neighbours": 2, "spins": "parallel", "J_meV": -0.22}, {"pair": "Ti–Ti", "distance_Å": 7.31, "neighbours": 4, "spins": "parallel", "J_meV": -0.21}, {"pair": "Ti–Ti", "distance_Å": 7.31, "neighbours": 4, "spins": "opposed", "J_meV": -0.12}, {"pair": "Ti–Ti", "distance_Å": 9.25, "neighbours": 4, "spins": "parallel", "J_meV": -0.39}, {"pair": "Ti–Ti", "distance_Å": 9.81, "neighbours": 2, "spins": "parallel", "J_meV": 0.36}, {"pair": "Ti–Ti", "distance_Å": 9.81, "neighbours": 2, "spins": "opposed", "J_meV": 0.18}, {"pair": "Ti–Ti", "distance_Å": 13.08, "neighbours": 2, "spins": "parallel", "J_meV": 0.22}, {"pair": "Ti–Ti", "distance_Å": 13.08, "neighbours": 2, "spins": "parallel", "J_meV": 0.09}, {"pair": "Ti–Ti", "distance_Å": 13.54, "neighbours": 8, "spins": "half opposed", "J_meV": -0.05}]}, "ground_state": {"method": "r²SCAN", "program": "dft", "energy_above_hull_meV_per_atom": 14, "magnetic_order": "antiferromagnetic", "kind_of_order_is_decided_in_this_method": false}, "notes_on_the_results": {"notes": ["The state that began with all its spins parallel has lost its moments, and lies 1.2 meV per spin above this order in r²SCAN, which is far less than parallel spins do in the model. So its spins don't follow the model, and none of these values can be relied on.", "In this calculation it is a metal. The spins of Ti are given the atoms' own moments, by Hirshfeld's partitioning, since the DFT code's figure for the moment that turns with each is much smaller, or of the other sign. The magnons depend on that choice, and are rough.", "All of one atom's couplings add up to: Ti +21.7 meV. In such a sum each counts as positive where it favours this order. The model fades them out between 12 and 24 Å, and each sum is of the faded ones, though the chief couplings are given whole. Pairs that the crystal's symmetry relates have different couplings in this order, which no Heisenberg model on a rigid lattice would give. The couplings are therefore averaged, and then add up to: Ti +15.8 meV. In the model, parallel spins lie 21 meV per spin above this order, with the structure held.", "Cooled in UppASD, the model ends in a collinear state that may be only another domain of the calculated order, 0.06 meV per spin below this order. That gain is 0.8% of the cooled state's energy. In that state the Ti–Ti pairs at 13.14 Å that are opposed in this order have a mean cosine of +1.00, and the Ti–Ti pairs at 13.93 Å that are parallel in this order have a mean cosine of −1.00. That is for the averaged couplings. With those that were calculated, a small turn lowers this order's energy.", "In a classical Monte Carlo (UppASD) the cooled state orders at 31 K, against 62 K in mean field. That state may not be the calculated order, but is nearly level with it and has no net moment either, so its temperatures are taken for the crystal's. In one direction its order has next to no stiffness, since its layers or chains are hardly coupled or since couplings cancel, and a lone layer or chain of such spins never quite orders. So the Monte Carlo's figure is only an estimate: the temperature at which the order spreads across the finite sample that was simulated, or across one of its layers. Whether and where the real crystal orders would depend on its anisotropy and on quantum fluctuations, which are left out. Couplings that oppose this order cancel 33% of those that favour it. The Monte Carlo's figure is sensitive to errors in that share.", "The response is on a k-mesh of 405 points, with a smearing of 0.1 eV.", "Moments this small change their size as they turn, which the model leaves out, so the temperatures may be wrong by a factor of two or more.", "A metal's distant couplings converge slowly. In our test on 142 metals of up to 16 atoms, by the force theorem, a k-mesh 1.5 times as fine, with the couplings faded out by 36 Å, changed the mean-field temperature by a median 1%. It changed those stiffnesses and magnon speeds that we would give as values by a median 3%, and one in ten by over 14%, and it reversed the order's stability against small turns in 9 of the metals.", "The remaining notes are on the crystal's structure and ground state.", "The magnetic order is undecided, since the lowest states are too close to rank with confidence. Only some starts reach its moments, and DFT often gives such a metal moments that the real one lacks, so this one's may not be real."]}, "run_times": {"this_property": ["r²SCAN single point (16 atoms, 56 k-points, spin-polarised, light settings): 20 s on 4 vCPUs (AMD EPYC).", "r²SCAN single point with exchange couplings (16 atoms, 405 k-points, spin-polarised): 17 min on 16 vCPUs (Intel Xeon).", "UppASD, classical Heisenberg Monte Carlo temperature scan with the model's ground state (2 spins and 418 couplings per cell, supercells of some thousands of spins): 7.2 min on 2 vCPUs (AMD EPYC).", "Together these used 4.9 vCPU-hours."]}}